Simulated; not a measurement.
{"formula": "Ba4Y2Cu5FeO14", "space_group": "Cmmm", "property": "orbital make-up of the electronic states", "method": {"name": "r²SCAN+U (U = 3 eV on Cu and 2.5 eV on Fe), with Löwdin's projections of the states", "program": "our DFT code", "known_error": "In our tests on eleven compounds of Cr to Ni, VASP's U, which acts on other orbitals than our DFT code's, gave the d states 1 to 9 points more of the valence edge, in one made the lowest empty state another band's, and moved the d states' centre up by up to 0.4 eV and the anion's p down by up to 0.6 in the five where those were compared, while another choice of orbitals often changes a share by 10 to 60% of itself."}, "notes": ["Our DFT code projects the states on free atoms' orbitals, made orthogonal by Löwdin's method, and our own script averages over energy, so counts and shares are approximate.", "A shell's centre is the mean energy of the middle 80% of its filled states, over all its element's atoms, and its marks are the means around their 10% and 90% points. Its count includes its share of the bonds, so a formally empty shell has one too.", "What a shell has below the lowest energy that is counted, as in the 2s bands of N, O and F, is left out, so its count can be short.", "Energies are from the Fermi level, and states are counted down to −12 eV, or −17 for Ba 5p. A shell may have gaps between its marks, so its centre is a mean and needn't be a level. Weight in a distant band can pull a mark far out, and the centre too.", "The U lowers the filled states of the shell that it acts on and raises the empty ones, so these figures depend on its size.", "Densities of states are of both spins, and are converged to about 5%, except beside narrow peaks and in dips. Those at the Fermi level are averaged over about 0.1 eV, so beside a steep edge they take in its tail.", "The rest of the states lies in shells that aren't named, such as most elements' outer s, or in no orbital, as between the atoms. Most metals' empty p shells aren't projected on, so their neighbours' counts and shares take in part of that weight.", "The empty d shell of Ba is projected on for the shares, and not for the counts.", "The d shells of Ba and Y are wide enough to take in part of the neighbours' states, so their weight in the filled states and at the Fermi level can be too high.", "These states are calculated without spin–orbit coupling, which would split Ba 5p.", "The remaining notes are on the crystal's structure and ground state.", "r²SCAN+U can choose the wrong magnetic order, or give one to a crystal that really has none."], "caution": "The crystal's structure or ground state is in some doubt; see the notes after the results.", "values": {"filled_shells": {"Ba 5p": {"electrons_per_atom": 5.9, "centre_eV": -10.81, "lower_mark_eV": -11.2, "upper_mark_eV": -9.5}, "Y 4d": {"electrons_per_atom": 1.2, "centre_eV": -3.21, "lower_mark_eV": -5.6, "upper_mark_eV": -1.4}, "Cu 3d": {"electrons_per_atom": 9.2, "centre_eV": -3.81, "lower_mark_eV": -5.4, "upper_mark_eV": -1.5}, "Fe 3d": {"electrons_per_atom": 6.0, "centre_eV": -3.65, "lower_mark_eV": -5.6, "upper_mark_eV": -0.8}, "O 2p": {"electrons_per_atom": 5.2, "centre_eV": -2.36, "lower_mark_eV": -5.2, "upper_mark_eV": -0.7}}, "states_at_the_fermi_level_per_eV_per_atom": 0.17, "mean_states_per_eV_per_atom_in_ranges_from_the_fermi_level": {"−1.5 to 0 eV": 0.89, "−0.3 to 0 eV": 0.37, "0 to 0.3 eV": 0.065, "0 to 1.5 eV": 0.063}, "shares_at_the_fermi_level_percent": {"O 2p": 76, "Cu 3d": 16, "Fe 3d": 2, "Ba 5d": 1, "the rest": 5}, "states_at_the_fermi_level_per_eV_per_atom_of_its_element": {"Ba 5d": 0.013, "Y 4d": 0.007, "Cu 3d": 0.14, "Fe 3d": 0.091, "O 2p": 0.24}}, "structure": {"cell": {"a": 7.732, "b": 23.451, "c": 3.842}, "sites": [["Ba", "8p", 0.2486, 0.4067, 0], ["Y", "4e", 0.25, 0.25, 0], ["Cu", "2c", 0.5, 0, 0.5], ["Cu", "4j", 0, 0.1792, 0.5], ["Cu", "4j", 0, 0.3213, 0.5], ["Fe", "2d", 0, 0, 0.5], ["O", "4h", 0.2483, 0, 0.5], ["O", "4i", 0, 0.1893, 0], ["O", "4i", 0, 0.3109, 0], ["O", "4j", 0, 0.0777, 0.5], ["O", "4j", 0, 0.4209, 0.5], ["O", "8q", 0.25, 0.1894, 0.5]], "relaxed_in": "r²SCAN+U (U = 3 eV on Cu and 2.5 eV on Fe)", "starting_structure": "a calculated one from the Materials Project"}, "ground_state": {"method": "r²SCAN+U", "program": "our DFT code", "energy_above_hull_meV_per_atom": 31, "magnetic_order": "antiferromagnetic"}, "notes_on_the_results": {"notes": ["Within 1.5 eV of the Fermi level the density of states, per eV and atom and averaged over about 0.1 eV, is highest (1.54) at −1.05 eV. It stays above half of that from −2.12 to −0.58 eV, which reaches beyond those 1.5 eV. Within 1.5 eV of the Fermi level it is lowest (0.026) at +0.40 eV.", "The remaining notes are on the crystal's structure and ground state.", "The crystal's relaxation began in space group C2/m with 26 atoms in the primitive cell, and ended within 0.03 Å of the higher symmetry of space group Cmmm.", "The electrons with a U may settle in several states, and this is the lowest that a search found in this cell.", "The crystal comes out as a metal with its U, which suits insulators: a U favours moments, and an order of charges or orbitals that would open a gap can be missed."]}, "run_times": {"this_property": ["Our DFT code, r²SCAN+U single point with density of states, 2 runs (52 atoms, 5×5×5 k-mesh, 9×9×9 k-mesh for the density of states, spin-polarised): 23 to 48 min each on 16 vCPUs (Intel Xeon).", "Our DFT code, r²SCAN+U single point with density of states, 2 runs (52 atoms, 448 k-points, 9×9×9 k-mesh for the density of states, spin-polarised): 19 to 24 min each on 32 vCPUs (Intel Xeon).", "Together these used 42 vCPU-hours.", "Of these, the runs added for the analysis of the shells (methods run: r²SCAN+U) used 19 vCPU-hours.", "Of these, the runs added for the analysis of the Fermi level (methods run: r²SCAN+U) used 23 vCPU-hours.", "A calculation may also rest on runs that weren't added for it."]}}